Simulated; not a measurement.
{"material": "amorphous Hf₀.₇Si₀.₃O₂ on monolayer MoSe₂", "family": "amorphous insulators on monolayer channels", "design": {"channel": "MoSe2", "host": "Hf", "guest": "Si", "share": 0.3, "nitrogen": 0}, "what": "one periodic stack of amorphous Hf₀.₇Si₀.₃O₂ and monolayer MoSe₂, with two interfaces", "formula": "Hf28Mo12H8O84Se24Si12", "method": "A stack is periodic, with one perfect trigonal prismatic sheet of 12 formula units between the two faces of a film of the insulator. The film was melted and quenched alone by the learned potential PET-MAD, with every mass set to 25 u, and four hydrogens on each face, which extra anions balance (two H₂O in an oxide). Restraints kept it within 21 Å, the anions apart, and each hydrogen on an anion near its face. That potential, with D3's dispersion, laid the sheet on the film and set the stack's height. Then r²SCAN+rVV10 relaxed its atoms for up to about eight steps at Γ, and r²SCAN at one other k-point lined up the sheet and the film's middle by the potentials at their atoms. The insulator's edges are medians over 6 cells of the glass alone, which PET-MAD quenched and r²SCAN relaxed. They are from PBE0 with 1/ε∞ of exact exchange, in one snapshot of PET-MAD's zero-point and 300 K vibrations. The sheet is cut from the 2H crystal, as r²SCAN+rVV10 relaxes that. Its edges are the free sheet's in HSE06, each moved as spin–orbit coupling moves r²SCAN's. The code is our DFT code, but for the crystal, the spin–orbit shifts and the glass's ε∞, which are VASP's.", "check_against_measurements": {"summary": "This method failed its check, against 20 barriers for holes by photoemission on MoS₂ and WS₂ of one or more layers. A change of insulator was 1.31 eV off (root mean square), where 0.5 was allowed and predicting no change gives 1.28. The values were 1.0 eV off, and the worst, one each of TiO₂ and ZnO, 2.5 eV. Three changes of channel on silica were 0.95 eV off, against 0.57. Six conduction edges by internal photoemission were from 0.4 eV too low to 1.4 eV too high. These figures are from before hydrogen was tethered to the anions in the melt. The channel's gap, which the barrier for electrons subtracts, is unchecked, as are the density, the permittivity and the bonds.", "properties": {}}, "caveats": ["The barriers rest on the dipoles of the film's faces, which the potential and the assumed amount of hydrogen set, and the standard errors leave that out. The potential feels no long-range field, and nothing keeps a film unpolarised. So a stack's barriers are for the film's middle, between faces whose own can differ by 2 eV. An insulator that is grown on a sheet may meet it quite differently, and its screening of the sheet's gap isn't included.", "A stack has a gap if r²SCAN gives it over 0.3 eV at its one k-point. The others are averaged in, and the mean is unsound if they are the majority.", "By our own rule, a cell is partly crystallised if its cations' strongest Bragg peak is over half a perfect crystal's. Glassy ones have 0.15 to 0.4 of it, and some lie between.", "The hybrid's gaps of these glasses can miss those of real films by about 2 eV either way. Silica's is 9.9 eV against a measured 8.9 (Afanas'ev and Stesmans, 2000).", "The quick quench leaves defects in some films, such as molecules of water, or silicon with under four anions."], "this_stack": {"electron_barrier_ev": 1.674, "hole_barrier_ev": 3.427, "r2scan_gap_at_one_k_point_ev": 2.004}, "mean_of_all_stacks": {"electron_barrier_ev": 1.999, "hole_barrier_ev": 3.102, "percent_with_a_gap": 100.0}, "partly_crystallised": false, "strongest_bragg_peak_of_the_cations": 0.251, "closest_pair_across_without_hydrogen": {"atoms": "Se–O", "angstrom": 3.01}, "hydrogens_on_no_anion": 0, "oxygens_with_two_or_more_hydrogens": 1, "silicons_with_under_four_anions": 0, "quench_ps": 13.8, "structure_from_learned_potential": {"lattice_angstrom": [[11.46, 0.0, 0.0], [-5.73, 9.924, 0.0], [0.0, 0.0, 27.403]], "sites_fractional": [["Mo", 0.166, 0.6621, 0.0507], ["Se", 0.8331, 0.3298, 0.9903], ["Se", 0.8336, 0.3299, 0.1111], ["Mo", 0.3343, 0.9968, 0.0499], ["Se", 0.9995, 0.6613, 0.9899], ["Se", 0.9996, 0.6636, 0.1108], ["Mo", 0.1669, 0.1629, 0.0502], ["Se", 0.8327, 0.8292, 0.9897], ["Se", 0.8344, 0.8304, 0.1105], ["Mo", 0.3332, 0.4963, 0.0509], ["Se", 0.0002, 0.1633, 0.9899], ["Se", 0.9998, 0.1626, 0.1103], ["Mo", 0.5, 0.8295, 0.0506], ["Se", 0.1669, 0.4962, 0.9904], ["Se", 0.166, 0.496, 0.111], ["Mo", 0.5002, 0.3307, 0.0514], ["Se", 0.1678, 0.9968, 0.9894], ["Se", 0.1668, 0.9947, 0.1094], ["Mo", 0.6668, 0.6631, 0.0506], ["Se", 0.3343, 0.3305, 0.9904], ["Se", 0.3319, 0.3291, 0.1112], ["Mo", 0.8335, 0.9964, 0.0502], ["Se", 0.4998, 0.6627, 0.9904], ["Se", 0.5002, 0.6633, 0.111], ["Mo", 0.6667, 0.1637, 0.0507], ["Se", 0.3325, 0.8282, 0.9904], ["Se", 0.3331, 0.8301, 0.1107], ["Mo", 0.833, 0.4962, 0.0508], ["Se", 0.5013, 0.1663, 0.9909], ["Se", 0.4995, 0.1626, 0.1112], ["Mo", 0.9998, 0.8289, 0.0497], ["Se", 0.6663, 0.4961, 0.9906], ["Se", 0.6675, 0.4976, 0.1114], ["Mo", 0.9999, 0.3296, 0.0505], ["Se", 0.6663, 0.9969, 0.9902], ["Se", 0.6672, 0.9965, 0.1108], ["Hf", 0.9549, 0.7327, 0.4208], ["O", 0.3481, 0.7221, 0.7419], ["O", 0.1163, 0.9175, 0.5771], ["Hf", 0.7035, 0.41, 0.6857], ["O", 0.9769, 0.1671, 0.728], ["Hf", 0.0786, 0.8583, 0.6462], ["O", 0.3824, 0.0629, 0.3608], ["O", 0.6221, 0.1185, 0.613], ["O", 0.0572, 0.1081, 0.8186], ["O", 0.9094, 0.5205, 0.7161], ["Si", 0.4903, 0.3815, 0.6002], ["O", 0.4746, 0.9612, 0.4311], ["O", 0.6079, 0.3521, 0.6177], ["Hf", 0.5076, 0.4465, 0.3996], ["Si", 0.3089, 0.1482, 0.3438], ["Si", 0.5009, 0.0892, 0.3983], ["O", 0.8447, 0.5633, 0.8176], ["O", 0.1436, 0.1031, 0.2051], ["O", 0.3896, 0.2896, 0.7452], ["O", 0.357, 0.616, 0.5167], ["O", 0.6224, 0.5657, 0.3333], ["O", 0.8147, 0.8278, 0.3089], ["O", 0.3767, 0.3371, 0.6434], ["O", 0.5146, 0.2113, 0.4359], ["O", 0.1186, 0.2751, 0.5905], ["O", 0.524, 0.18, 0.689], ["O", 0.6092, 0.7707, 0.635], ["O", 0.7256, 0.5812, 0.6678], ["Hf", 0.6581, 0.7425, 0.363], ["O", 0.7267, 0.1333, 0.7001], ["O", 0.1339, 0.5416, 0.4594], ["O", 0.2657, 0.1033, 0.287], ["Hf", 0.546, 0.0015, 0.4996], ["O", 0.3478, 0.1512, 0.8535], ["Hf", 0.2528, 0.211, 0.806], ["O", 0.1272, 0.8413, 0.4472], ["Si", 0.6838, 0.4648, 0.8124], ["O", 0.0794, 0.2751, 0.4936], ["Si", 0.8423, 0.09, 0.6951], ["O", 0.3405, 0.4964, 0.7068], ["O", 0.88, 0.3412, 0.4313], ["Hf", 0.4529, 0.7056, 0.6892], ["O", 0.8655, 0.6258, 0.2867], ["O", 0.6137, 0.3296, 0.2661], ["O", 0.9716, 0.9802, 0.4342], ["O", 0.0299, 0.0887, 0.2927], ["O", 0.7523, 0.442, 0.5344], ["O", 0.8976, 0.8207, 0.7976], ["Hf", 0.5043, 0.7031, 0.5665], ["Hf", 0.752, 0.7645, 0.6759], ["O", 0.8996, 0.5531, 0.4609], ["Hf", 0.4704, 0.4873, 0.7637], ["O", 0.5859, 0.6751, 0.7268], ["O", 0.5292, 0.8794, 0.5504], ["O", 0.4843, 0.9204, 0.683], ["Si", 0.1193, 0.0453, 0.2603], ["O", 0.8783, 0.4111, 0.3225], ["O", 0.6532, 0.154, 0.3772], ["O", 0.8758, 0.0895, 0.638], ["O", 0.0603, 0.6751, 0.6459], ["Hf", 0.7428, 0.2879, 0.5773], ["O", 0.7583, 0.961, 0.3694], ["Hf", 0.7174, 0.3662, 0.4594], ["O", 0.9259, 0.013, 0.5348], ["O", 0.5942, 0.5351, 0.8223], ["Hf", 0.3211, 0.8751, 0.7394], ["Hf", 0.2322, 0.4248, 0.6468], ["O", 0.1407, 0.7748, 0.772], ["O", 0.2096, 0.7364, 0.526], ["O", 0.9892, 0.1847, 0.3906], ["O", 0.6908, 0.4314, 0.3902], ["O", 0.7956, 0.9365, 0.7171], ["O", 0.4331, 0.0247, 0.7809], ["O", 0.4172, 0.3067, 0.3477], ["Si", 0.2097, 0.5996, 0.5127], ["Si", 0.049, 0.3199, 0.5458], ["O", 0.6503, 0.4382, 0.7523], ["O", 0.0006, 0.8324, 0.3528], ["O", 0.1453, 0.0811, 0.6507], ["O", 0.6529, 0.736, 0.5176], ["O", 0.1755, 0.1118, 0.3762], ["O", 0.0882, 0.4593, 0.6676], ["O", 0.8513, 0.4119, 0.6364], ["Si", 0.5824, 0.0795, 0.67], ["O", 0.1173, 0.4822, 0.5522], ["O", 0.1805, 0.0734, 0.7465], ["O", 0.3535, 0.606, 0.6222], ["O", 0.0367, 0.8796, 0.2575], ["O", 0.1957, 0.0867, 0.4901], ["Hf", 0.3899, 0.2117, 0.4907], ["Hf", 0.1283, 0.1817, 0.4435], ["O", 0.9545, 0.8185, 0.7109], ["Si", 0.9909, 0.5219, 0.6651], ["Hf", 0.9838, 0.0048, 0.7582], ["O", 0.45, 0.0114, 0.8968], ["O", 0.5969, 0.4607, 0.4711], ["O", 0.6916, 0.0976, 0.8368], ["Hf", 0.3198, 0.1544, 0.6899], ["O", 0.0131, 0.5928, 0.3834], ["O", 0.6323, 0.3231, 0.839], ["O", 0.4159, 0.2858, 0.5546], ["Hf", 0.7979, 0.1295, 0.4078], ["Hf", 0.7137, 0.4595, 0.3163], ["O", 0.6606, 0.2029, 0.5075], ["O", 0.892, 0.2623, 0.5566], ["O", 0.7286, 0.0137, 0.4672], ["Hf", 0.9518, 0.685, 0.7636], ["Si", 0.9276, 0.7819, 0.2982], ["O", 0.2612, 0.9507, 0.6819], ["Hf", 0.5366, 0.1238, 0.8383], ["Hf", 0.958, 0.0031, 0.3565], ["Hf", 0.1879, 0.8949, 0.5146], ["O", 0.3857, 0.0327, 0.5141], ["Hf", 0.8209, 0.8925, 0.4841], ["Hf", 0.0001, 0.0553, 0.6006], ["O", 0.5597, 0.5366, 0.5783], ["O", 0.4945, 0.6114, 0.3987], ["O", 0.3169, 0.4032, 0.8092], ["Hf", 0.7086, 0.5906, 0.5232], ["Si", 0.9961, 0.5051, 0.4319], ["O", 0.899, 0.8577, 0.6244], ["O", 0.8806, 0.7488, 0.4977], ["O", 0.7733, 0.7444, 0.4144], ["O", 0.3349, 0.3154, 0.4425], ["H", 0.9464, 0.4911, 0.3441], ["H", 0.225, 0.1862, 0.1985], ["H", 0.9235, 0.4149, 0.2924], ["H", 0.5227, 0.2567, 0.2633], ["H", 0.7872, 0.1452, 0.8329], ["H", 0.2999, 0.0825, 0.8778], ["H", 0.8633, 0.8031, 0.8304], ["H", 0.4902, 0.9626, 0.9103]]}, "structure_after_r2scan": {"lattice_angstrom": [[11.46, 0.0, 0.0], [-5.73, 9.924, 0.0], [0.0, 0.0, 27.403]], "sites_fractional": [["Mo", 0.1436, 0.6583, 0.0415], ["Se", 0.8108, 0.3255, 0.9806], ["Se", 0.8112, 0.3257, 0.1019], ["Mo", 0.3117, 0.9927, 0.0409], ["Se", 0.9774, 0.6577, 0.9803], ["Se", 0.9772, 0.6592, 0.1018], ["Mo", 0.1442, 0.1584, 0.0411], ["Se", 0.8107, 0.8253, 0.9803], ["Se", 0.8122, 0.8258, 0.1018], ["Mo", 0.3107, 0.4924, 0.0416], ["Se", 0.978, 0.159, 0.9805], ["Se", 0.978, 0.1586, 0.102], ["Mo", 0.4774, 0.8253, 0.0414], ["Se", 0.1444, 0.4921, 0.9807], ["Se", 0.1437, 0.4919, 0.1021], ["Mo", 0.478, 0.3266, 0.042], ["Se", 0.1453, 0.9926, 0.9799], ["Se", 0.144, 0.9906, 0.101], ["Mo", 0.6445, 0.6591, 0.0413], ["Se", 0.3115, 0.3262, 0.981], ["Se", 0.3099, 0.3251, 0.1022], ["Mo", 0.8119, 0.9923, 0.0413], ["Se", 0.4772, 0.6586, 0.9807], ["Se", 0.478, 0.6592, 0.102], ["Mo", 0.6442, 0.1595, 0.0414], ["Se", 0.3096, 0.8242, 0.981], ["Se", 0.3108, 0.8259, 0.1019], ["Mo", 0.8108, 0.4922, 0.0413], ["Se", 0.4784, 0.1621, 0.9811], ["Se", 0.4774, 0.1588, 0.1022], ["Mo", 0.9778, 0.8251, 0.0406], ["Se", 0.6439, 0.4921, 0.9807], ["Se", 0.6452, 0.4933, 0.1022], ["Mo", 0.9776, 0.3252, 0.0413], ["Se", 0.6452, 0.9928, 0.9813], ["Se", 0.6447, 0.9924, 0.1018], ["Hf", 0.9615, 0.7353, 0.4237], ["O", 0.3662, 0.7293, 0.7475], ["O", 0.1211, 0.9193, 0.5803], ["Hf", 0.7096, 0.4105, 0.6889], ["O", 0.9836, 0.1681, 0.7296], ["Hf", 0.0836, 0.8581, 0.6496], ["O", 0.389, 0.065, 0.3639], ["O", 0.6279, 0.1197, 0.6145], ["O", 0.0614, 0.1098, 0.8213], ["O", 0.9154, 0.5213, 0.7189], ["Si", 0.4959, 0.3824, 0.6037], ["O", 0.4809, 0.9654, 0.4347], ["O", 0.6147, 0.3539, 0.6203], ["Hf", 0.5144, 0.4488, 0.4028], ["Si", 0.3154, 0.1499, 0.3462], ["Si", 0.5077, 0.0933, 0.4016], ["O", 0.8495, 0.5642, 0.8204], ["O", 0.1472, 0.0979, 0.2067], ["O", 0.3948, 0.291, 0.749], ["O", 0.3637, 0.6177, 0.5196], ["O", 0.6291, 0.5664, 0.3364], ["O", 0.8223, 0.8279, 0.3121], ["O", 0.384, 0.3387, 0.6475], ["O", 0.5212, 0.2154, 0.4389], ["O", 0.1243, 0.2762, 0.5933], ["O", 0.5294, 0.1799, 0.6907], ["O", 0.6163, 0.7736, 0.6378], ["O", 0.7319, 0.5816, 0.6708], ["Hf", 0.6631, 0.7442, 0.3647], ["O", 0.7317, 0.1323, 0.7015], ["O", 0.142, 0.5461, 0.4621], ["O", 0.2711, 0.1042, 0.2899], ["Hf", 0.5544, 0.005, 0.5028], ["O", 0.3516, 0.1499, 0.8569], ["Hf", 0.2569, 0.2102, 0.8097], ["O", 0.1332, 0.8428, 0.451], ["Si", 0.6883, 0.467, 0.8154], ["O", 0.0869, 0.277, 0.4964], ["Si", 0.8478, 0.0895, 0.6972], ["O", 0.3443, 0.4982, 0.7101], ["O", 0.8873, 0.3444, 0.4344], ["Hf", 0.4602, 0.7077, 0.6921], ["O", 0.8735, 0.6263, 0.2913], ["O", 0.6283, 0.3304, 0.27], ["O", 0.9782, 0.9801, 0.4371], ["O", 0.0362, 0.0883, 0.2955], ["O", 0.7609, 0.4466, 0.5377], ["O", 0.9037, 0.8219, 0.8004], ["Hf", 0.5104, 0.706, 0.5695], ["Hf", 0.7576, 0.7651, 0.6787], ["O", 0.9084, 0.5564, 0.4647], ["Hf", 0.472, 0.4878, 0.7672], ["O", 0.5918, 0.6746, 0.7288], ["O", 0.5327, 0.8808, 0.5534], ["O", 0.4881, 0.9203, 0.6841], ["Si", 0.1255, 0.0456, 0.2624], ["O", 0.8858, 0.4098, 0.3258], ["O", 0.6601, 0.1581, 0.3803], ["O", 0.8824, 0.088, 0.6403], ["O", 0.0648, 0.6751, 0.648], ["Hf", 0.7497, 0.2912, 0.5801], ["O", 0.7641, 0.9635, 0.3719], ["Hf", 0.7261, 0.3706, 0.4628], ["O", 0.9342, 0.0138, 0.5371], ["O", 0.6008, 0.5403, 0.8241], ["Hf", 0.3267, 0.8744, 0.7419], ["Hf", 0.2384, 0.4261, 0.65], ["O", 0.1458, 0.7722, 0.7736], ["O", 0.2168, 0.7389, 0.5295], ["O", 0.9956, 0.1853, 0.3942], ["O", 0.699, 0.4356, 0.3939], ["O", 0.8002, 0.9366, 0.7198], ["O", 0.4295, 0.0342, 0.7797], ["O", 0.4248, 0.3084, 0.3509], ["Si", 0.2166, 0.602, 0.5156], ["Si", 0.0556, 0.3214, 0.5486], ["O", 0.6566, 0.4381, 0.7552], ["O", 0.0097, 0.8357, 0.3558], ["O", 0.1523, 0.0823, 0.6542], ["O", 0.66, 0.7396, 0.5213], ["O", 0.1824, 0.1142, 0.379], ["O", 0.0957, 0.4624, 0.6709], ["O", 0.8579, 0.4126, 0.6391], ["Si", 0.5876, 0.0797, 0.6714], ["O", 0.1236, 0.4839, 0.5548], ["O", 0.1852, 0.073, 0.7503], ["O", 0.3592, 0.6068, 0.6252], ["O", 0.0437, 0.8799, 0.2604], ["O", 0.2026, 0.0885, 0.4934], ["Hf", 0.3965, 0.2134, 0.4941], ["Hf", 0.1358, 0.1827, 0.4463], ["O", 0.9586, 0.817, 0.7135], ["Si", 0.9964, 0.5225, 0.6681], ["Hf", 0.9893, 0.0065, 0.7614], ["O", 0.4596, 0.9996, 0.8921], ["O", 0.6045, 0.464, 0.4745], ["O", 0.6939, 0.1048, 0.8253], ["Hf", 0.3259, 0.1531, 0.6942], ["O", 0.018, 0.5955, 0.3864], ["O", 0.6331, 0.3257, 0.8428], ["O", 0.42, 0.2877, 0.558], ["Hf", 0.8043, 0.131, 0.4103], ["Hf", 0.7205, 0.4607, 0.3202], ["O", 0.6676, 0.2068, 0.5102], ["O", 0.8983, 0.2644, 0.5591], ["O", 0.7354, 0.0169, 0.47], ["Hf", 0.957, 0.6851, 0.7667], ["Si", 0.936, 0.783, 0.3014], ["O", 0.2658, 0.9496, 0.6848], ["Hf", 0.5394, 0.1267, 0.8374], ["Hf", 0.9641, 0.0036, 0.3593], ["Hf", 0.1955, 0.8977, 0.518], ["O", 0.393, 0.0352, 0.5172], ["Hf", 0.8268, 0.8947, 0.4868], ["Hf", 0.0089, 0.0555, 0.6033], ["O", 0.5644, 0.5377, 0.582], ["O", 0.5016, 0.6135, 0.4016], ["O", 0.3204, 0.4026, 0.813], ["Hf", 0.7137, 0.5927, 0.5271], ["Si", 0.0034, 0.5084, 0.4349], ["O", 0.9048, 0.8582, 0.6271], ["O", 0.8833, 0.7489, 0.4993], ["O", 0.7806, 0.7478, 0.4154], ["O", 0.3416, 0.3169, 0.4457], ["H", 0.9556, 0.4911, 0.3454], ["H", 0.2169, 0.1878, 0.1991], ["H", 0.9252, 0.4121, 0.2944], ["H", 0.5462, 0.2494, 0.2623], ["H", 0.7898, 0.1539, 0.8292], ["H", 0.3076, 0.0826, 0.882], ["H", 0.8633, 0.8007, 0.8324], ["H", 0.488, 0.935, 0.8988]]}, "definitions": "The barrier for holes is the channel's valence edge less the insulator's, and that for electrons is the insulator's conduction edge less the channel's. By our own rule, the glass's valence edge passes over one filled level for every 20 anions, which in oxides usually puts it 0.2 to 0.7 eV under the highest, and with nitrogen can put it further. Its conduction edge passes over up to as many empty levels that are spread over fewer than ten atoms.", "run_times": ["r²SCAN and HSE06 on the channel in our DFT code, 2 runs (3 to 12 atoms): 10 to 58 s each on 16 vCPUs (AMD EPYC).", "melt, quench and vibrations of the glass with PET-MAD, 6 runs (102 atoms): 1,969 to 2,621 s each on 4 vCPUs (AMD EPYC).", "r²SCAN relaxation of the glass in our DFT code, 6 runs (102 atoms): 174 to 953 s each on 16 vCPUs (AMD EPYC, Intel Xeon).", "levels of the glass in our DFT code, once with HSE06 and twice with dielectric-dependent PBE0, 6 runs (102 atoms): 341 to 704 s each on 16 vCPUs (AMD EPYC, Intel Xeon).", "melt and quench of the film with PET-MAD, 16 runs (132 atoms): 1,466 to 2,608 s each on 4 vCPUs (AMD EPYC).", "relaxation of the sheet on the film with PET-MAD and D3, 16 runs (168 atoms): 446 to 769 s each on 4 vCPUs (AMD EPYC).", "r²SCAN+rVV10 relaxation of the stack in our DFT code, 16 runs (168 atoms): 84 to 420 s each on 16 vCPUs (AMD EPYC, Intel Xeon)."]}